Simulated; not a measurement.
{"formula": "BiInSe2", "space_group": "C2/m", "property": "surface energy and work function", "of": {"face": "(0 0 1)", "terminations": ["half a plane of Se, with BiSe at 1.11 Å beneath it as cut", "half a plane of Se, with In at 1.14 Å beneath it as cut"]}, "method": {"name": "r²SCAN+rVV10 on a slab", "program": "dft", "known_error": "In our r²SCAN tests, work functions were 0.2 eV too low on average and up to 0.7 (37 faces of 16 crystals), and five elements' mean surface energies within 21% of measurement; compounds' are untested."}, "notes": ["The surface stress is rough: in our test on one face of a metal, it went from 0.8 to 1.9 N/m with the mesh and the thickness.", "The cut leaves half of one plane on each side, and a face that ends in a whole plane can have very different values.", "The cut breaks 7.0 In–Se (2.69 to 2.78 Å) and 1.4 Bi–Se (3.10 Å) bonds per nm², for the two new faces together.", "The slab's two sides differ, so its energy and stress are their means, and any pair of numbers is in the order of the terminations.", "The slab is bare and stoichiometric. A learned potential (PET-OMat) chose its cut and starting positions, from which r²SCAN+rVV10 relaxed it, with its middle held. A reconstruction may have been missed, and no other thickness was tried.", "The values leave out spin–orbit coupling."], "values": {"mean_surface_energy_J_per_m2": 0.48, "work_function_eV": [5.63, 4.27], "mean_tensile_surface_stress_averaged_over_directions_N_per_m": 0.4, "outer_atoms_move_out_from_slab_middle_A": [{"Se": -0.35}, {"Se": 0.49}]}, "structure": {"cell": {"a": 17.454, "b": 4.116, "c": 6.714, "beta": 90.51}, "sites": [["Bi", "4i", 0.247, 0, 0.6695], ["In", "2a", 0, 0, 0], ["In", "2d", 0, 0.5, 0.5], ["Se", "4i", 0.0865, 0, 0.6612], ["Se", "4i", 0.4141, 0, 0.8302]], "relaxed_in": "r²SCAN+rVV10", "starting_structure": "a calculated one from the Alexandria database", "slab": {"atoms": 32, "thickness_A": 13.4, "surface_cell": {"a": 8.23, "b": 8.97, "gamma": 76.7}}}, "ground_state": {"method": "r²SCAN+rVV10", "program": "dft", "energy_above_hull_meV_per_atom": 42, "magnetic_order": "none"}, "notes_on_the_results": {"notes": ["Another cut of this face gives 0.42 J/m², as the mean of its two sides.", "Another cut of this face gives 0.47 J/m².", "The remaining notes are on the crystal's structure and ground state.", "Spin–orbit coupling takes the ground state's density of states at the Fermi level from 0.02 to 0.04 per eV per atom."]}, "run_times": {"this_property": ["The learned potential PET-OMat, first guess at the structure, which DFT may not use (8 atoms): 8 s on 4 vCPUs (Intel Xeon).", "The learned potential PET-OMat, screening and relaxations of candidate slabs, 3 runs (at most 128 atoms): from 54 s (1 face) to 6.2 min (15 faces) on 16 vCPUs (AMD EPYC), summing to 8.1 min.", "r²SCAN+rVV10 relaxation in a fixed cell, 5 runs (cell with vacuum): from 34 s (16 atoms, 45 k-points, 8 steps) to 4.9 min (32 atoms, 25 k-points, 7 steps) on 16 vCPUs, summing to 12 min.", "r²SCAN+rVV10 single point, 9 runs: from 20 s (8 atoms, 980 k-points) to 2.1 min (32 atoms, 49 k-points, cell with vacuum) on 16 vCPUs, summing to 11 min.", "r²SCAN+rVV10 single point with band energies (32 atoms, 49 k-points, bands at 20 k-points, cell with vacuum): 3.8 min on 16 vCPUs (Intel Xeon).", "Together these used 9.4 vCPU-hours.", "These runs were for 5 cuts of its faces together."]}}